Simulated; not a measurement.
{"formula": "AuIrS2", "space_group": "P2/c", "property": "electric field gradients and quadrupole couplings", "method": {"name": "r²SCAN", "program": "dft", "known_error": "These runs use's own PAW data, which differ from the ground state's."}, "notes": ["The gradients are for atoms at rest. Vzz is the tensor's principal value of largest size. A coupling is the size of eQVzz/h, for the isotope's tabulated quadrupole moment Q (Stone, IAEA, INDC(NDS)-0833, 2021).", "Spin–orbit coupling is left out, which can move the gradients at and beside Au and Ir. In our tests it moved some heavy elements' by next to nothing, and Bi's in Bi₂Se₃ by over half."], "caution": "Some of these results are doubtful; see the notes after them.", "structure": {"cell": {"a": 6.782, "b": 3.582, "c": 6.216, "beta": 98.38}, "sites": [["Au", "2a", 0, 0, 0], ["Ir", "2f", 0.5, 0.2491, 0.25], ["S", "4g", 0.3253, 0.2342, 0.5539]], "relaxed_in": "r²SCAN", "starting_structure": "a calculated one from the Alexandria database"}, "values": {"sites": {"Au": {"Vzz_1e21_V_per_m2": -39.0, "asymmetry": 0.2, "Vzz_axis": "towards a neighbouring S", "isotope": "197Au", "quadrupole_coupling_size_MHz": 516, "highest_NQR_line_MHz": 260}, "Ir": {"Vzz_1e21_V_per_m2": 13.7, "asymmetry": 0.33, "isotope": "191Ir", "quadrupole_coupling_size_MHz": 271, "highest_NQR_line_MHz": 138}, "S": {"Vzz_1e21_V_per_m2": -2.63, "asymmetry": 0.81, "isotope": "33S", "quadrupole_coupling_size_MHz": 4.41, "highest_NQR_line_MHz": 2.43}}}, "ground_state": {"method": "r²SCAN", "program": "dft", "energy_above_hull_meV_per_atom": 73, "magnetic_order": "none"}, "notes_on_the_results": {"notes": ["By Löwdin's projections in the DFT code, Au's d orbitals hold 9.68 electrons, and dxy + dx²−y² − (dxz + dyz)/2 − dz² is +0.24, with z along the axis of Vzz. These counts move charge from anions to cations, so they compare only between sites with like neighbours, and to about 0.03 electron. A positive imbalance makes Vzz more positive, but uneven p orbitals, which aren't counted, often outweigh it.", "The gradient at Au is less sure than the known error says. Those of linear gold(I) were 11 to 38% too small, and those of square-planar gold(III) up to 1.9 mm/s off, most of all where the measured one is near zero.", "The gradient at Ir is less sure than the known error says.", "Where the asymmetry is near 1, Vzz's sign and axis say little.", "The remaining notes are on the crystal's structure and ground state.", "The crystal lies 73 meV per atom above another structure of this formula, one from OQMD in space group R-3m.", "At its size, the gap in r²SCAN is typically 20 to 40% too narrow, by our tests, and can be under half the real one."]}, "run_times": {"this_property": ["r²SCAN single point with electric field gradients (8 atoms, 252 k-points): 13 s on 4 vCPUs (Intel Xeon).", "r²SCAN single point (8 atoms, 252 k-points): 24 s on 4 vCPUs (Intel Xeon).", "Together these used 2.5 vCPU-minutes."]}}